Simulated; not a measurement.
{"formula": "Li2MnSiO4", "space_group": "Pnma", "property": "band gap", "method": {"name": "HSE06, without phonons or spin–orbit coupling", "program": "dft"}, "notes": ["Whether the gap is direct is judged in the zone of the magnetic cell, which is twice as large as the crystal's primitive cell and folds its bands.", "Excitations within a partly filled d shell can absorb light far below this gap.", "The remaining notes are on the crystal's structure and ground state.", "r²SCAN+U can choose the wrong magnetic order, or give one to a crystal that really has none."], "structure": {"cell": {"a": 10.697, "b": 6.31, "c": 5.009}, "sites": [["Li", "8d", 0.0874, 0.001, 0.1797], ["Mn", "4c", 0.1644, 0.25, 0.6795], ["Si", "4c", 0.3391, 0.25, 0.172], ["O", "4c", 0.1916, 0.25, 0.2674], ["O", "4c", 0.343, 0.25, 0.8453], ["O", "8d", 0.0912, 0.538, 0.7865]], "relaxed_in": "r²SCAN+U (U = 1.7 eV on Mn)", "starting_structure": "a calculated one from the Materials Project"}, "values": {"band_gap_eV": 4.87, "gap_type": "indirect", "least_direct_gap_eV": 4.92, "sizes_of_the_largest_moments_within_atomic_spheres_μB": {"Mn": 4.09}}, "ground_state": {"method": "r²SCAN+U", "program": "dft", "energy_above_hull_meV_per_atom": 0, "band_gap_eV": 3.89, "magnetic_order": "antiferromagnetic"}, "notes_on_the_results": {"on_the_method": {"known_error": "We have no test on such salts of divalent manganese, and in our tests on ten ionic halides without moments, to which it gave 4 to 6 eV, HSE06 was 1.1 to 2.6 eV narrower than the measured band gap."}}, "run_times": {"this_property": ["HSE06 single point with band energies (64 atoms, 8 k-points, bands at 4 k-points, spin-polarised): 61 s on 32 vCPUs (AMD EPYC)."]}}